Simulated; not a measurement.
{"formula": "Zr(NH2)2F2", "space_group": "C2/m", "property": "refractive index and optical absorption", "method": {"name": "r²SCAN+rVV10 by independent particles, moved to HSE06's gap, without excitons, local fields, phonons or spin–orbit coupling", "program": "dft", "known_error": "In our tests on 54 crystals with direct gaps over 1.2 eV, it missed the refractive index measured below the gap by 3% on average, while Abbe numbers were about a quarter too high, and absorption near the edge was often only half the measured."}, "notes": ["Local fields would lower the index and the absorption most for light polarised perpendicular to its chains.", "The onsets rest on HSE06's gap, which is too narrow in such halides, and leave out excitons, which lower a real edge and so take back part of that error. In our tests on five, that gap lay from 1.5 eV under the measured edge of absorption to 0.3 above it.", "The remaining notes are on the crystal's structure and ground state.", "The gap in r²SCAN+rVV10 is typically 20 to 30% too narrow, by our tests."], "values": {"refractive_index_at_long_wavelengths": 1.71, "electronic_permittivity": 2.93, "refractive_index_at_589_nm": 1.74, "refractive_index_at_589_nm_by_polarisation": {"at 43° from c": 1.66, "at 23° from a": 1.69, "along b": 1.87}, "birefringence_at_long_wavelengths": 0.174, "birefringence_at_589_nm": 0.216, "abbe_number": 29, "onset_of_direct_absorption_at_1_per_μm_eV": 4.35, "onset_above_band_gap_eV": 0.13, "onset_of_direct_absorption_at_10_per_μm_eV": 4.35, "direct_absorption_at_589_nm_per_μm": 0, "efficiency_of_an_ideal_solar_cell_0.5_μm_thick_by_direct_absorption_percent": 0.0}, "structure": {"cell": {"a": 10.887, "b": 3.421, "c": 5.092, "beta": 110.23}, "sites": [["Zr", "2a", 0, 0, 0], ["N", "4i", 0.3843, 0, 0.747], ["H", "4i", 0.2898, 0, 0.7434], ["H", "4i", 0.3808, 0, 0.5444], ["F", "4i", 0.1159, 0, 0.7747]], "relaxed_in": "r²SCAN+rVV10", "starting_structure": "a calculated one from the Open Quantum Materials Database"}, "ground_state": {"method": "r²SCAN+rVV10", "program": "dft", "energy_above_hull_meV_per_atom": 54, "magnetic_order": "none"}, "notes_on_the_results": {"notes": ["Every transition is moved up by 0.99 eV, which makes the least direct gap 4.35 eV, as in HSE06. The band gap in HSE06 is 4.22 eV, and without phonons nothing is absorbed between the two.", "The transition across r²SCAN+rVV10's least direct gap, at Γ, is allowed: its Kane energy 2|p|²/m is 1.59 eV, as a mean over polarisations.", "Some polarisation reaches 1 per μm at 4.35 eV, and at 6.06 eV all of them do, a spread of 1.71 eV. The first polarisation lies along b and the last at 52° from a, 90° apart.", "Up to 11 eV, the mean ε₂, smoothed by 0.1 eV, has peaks of 2.9 at 4.5 eV, 0.62 at 6.3 eV and 5.5 at 9.3 eV."]}, "run_times": {"this_property": ["HSE06 single point with band energies (9 atoms, 72 k-points, bands at 3 k-points): 8 s on 16 vCPUs (AMD EPYC).", "r²SCAN+rVV10 single point with independent-particle optics (9 atoms, 200 k-points, 100-point k-mesh for the optics, 48 bands, k·p interpolation between the k-points): 26 s on 4 vCPUs (Intel Xeon).", "r²SCAN+rVV10 single point with independent-particle optics (9 atoms, 200 k-points, 1 k-point for the optics, 19 empty bands): 17 s on 4 vCPUs (Intel Xeon).", "Together these used 5.0 vCPU-minutes."]}}